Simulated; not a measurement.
{"formula": "MoFeNi2", "space_group": "I4/mmm", "property": "magnetic ground state among collinear orders", "method": {"name": "r²SCAN", "program": "dft", "known_error": "On metals of V to Ni other than oxides and halides in our tests, it told rightly whether a magnet has a net moment or is an antiferromagnet in 82 of 96, made strong magnets' net moments 14% too large on average, and gave moments to 13 of 22 that have no magnetic order. Its competing phases and elements may have used any of our builds. Put on one zero, their energies agreed within 0.13 meV per atom in nine of ten, but about one magnetic run in fifty ended in another state."}, "notes": ["The moments are spins alone, and a site's is that within a sphere whose radius is about 0.4 of its atom's shortest bond.", "Moments that are too large can reverse the polarisation's sign, as they do in iron.", "r²SCAN puts the magnetic metals Cr, Fe and Co too low in energy beside many of their compounds, so one that has been made can seem unstable, most of all where that element is among its competing phases.", "In our tests r²SCAN made most magnetic metals' net moments too large, a few by over half. A weak moment can be several times too large, and even a large one may not be real."], "caution": "Some of these results are doubtful; see the notes after them.", "structure": {"cell": {"a": 3.615, "c": 7.326}, "sites": [["Mo", "2a", 0, 0, 0], ["Fe", "2b", 0, 0, 0.5], ["Ni", "4d", 0, 0.5, 0.25]], "relaxed_in": "r²SCAN", "starting_structure": "a calculated one from the Alexandria database"}, "values": {"magnetic_order": "ferrimagnetic", "kind_of_order_is_decided_in_this_method": true, "net_moment_μB_per_formula_unit": 1.74, "magnetisation_T": 0.42, "site_moments_μB": {"Mo": -0.51, "Fe": 2.7, "Ni": -0.14}, "spin_polarisation_at_fermi_level_percent": -28, "list_of_orders": [{"order": "parallel spins on Fe with Mo opposed", "energy_meV_per_magnetic_atom": 0}, {"order": "spins opposed in none of the Fe–Fe pairs at 3.61 Å, half at 4.47 Å and all at 7.33 Å", "energy_meV_per_magnetic_atom": 37}, {"order": "spins opposed in half of the Fe–Fe pairs at 3.61 Å, 1/4 at 4.47 Å and none at 7.33 Å", "energy_meV_per_magnetic_atom": 46}, {"order": "spins opposed in none of the Fe–Fe pairs at 3.61 Å, all at 4.47 Å and none at 7.33 Å", "energy_meV_per_magnetic_atom": 71}, {"order": "spins opposed in all of the Fe–Fe pairs at 3.61 Å, half at 4.47 Å and none at 7.33 Å", "energy_meV_per_magnetic_atom": 86}]}, "ground_state": {"method": "r²SCAN", "program": "dft", "energy_above_hull_meV_per_atom": 149}, "notes_on_the_results": {"notes": ["By their coarse meshes of k-points, the list's energies can be several meV off.", "The polarisation is averaged over about 0.1 eV, and is negative since it favours the minority spin.", "This is the lowest state found from ten collinear starts. The list's distances and energies, per Fe, are from rougher runs with fewer k-points, on the structure relaxed from parallel spins. With the two compared states relaxed and with the full k-points, the best other state of short period whose large spins aren't parallel (spins opposed in none of the pairs at 3.61 Å, all at 4.47 Å and none at 7.33 Å) lies 64 meV per Fe higher. An order that turns over less often, as with two layers up and two down, or unevenly, as with one spin in four, lies closer to parallel spins, at +35 meV per Fe with the full k-points, but isn't counted as the best other state. At least one more order whose period is longer than the shortest in its direction lies closer too, and isn't counted either. The list leaves out further states, from +83 up."]}}